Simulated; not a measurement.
{"formula": "Zr5SnGe2", "space_group": "I4/mcm", "property": "relaxed structure and formation energy", "method": {"name": "r²SCAN", "program": "dft", "known_error": "On alloys and other crystals with few anions or none in our tests, it missed measured formation enthalpies by 0.05 eV per atom and volumes by 1.5% on average. Its competing phases and elements may have used any of our builds. Put on one zero, their energies agreed within 0.13 meV per atom in nine of ten, but about one magnetic run in fifty ended in another state."}, "notes": ["A learned potential took the relaxation's first steps, and DFT finished it. No distortion of lower symmetry was looked for, except any that an order of spins or orbitals brings, so the crystal may be unstable against one.", "The values with spin–orbit coupling rest on a further run, with no atom moved. All the others leave it out.", "The hull is built from a list of measured and predicted phases of these elements, in the same method. Most of those were relaxed by a learned potential and then loosely by DFT, which in a few left the potential's cell as it was.", "In our tests the cohesive energies of 22 transition metals missed by 0.4 eV per atom on average, and a compound carries its elements' errors in proportion.", "The states at the Fermi level are averaged over about 0.1 eV.", "A label such as Zr1 counts that element's sites, in the structure's order.", "Our list of phases has no other structure of this formula, so none was compared.", "r²SCAN puts grey tin, the reference for Sn, about 0.1 eV per atom too far below white tin, the metal (against the real difference in Mehl et al., arXiv:2010.07168). So a metal's formation energy can be about 0.1 eV too high for each Sn atom, as our fit to measured intermetallics also finds, with a wide scatter. That changes its energy above the hull only where elemental Sn is a competing phase."], "values": {"formation_energy_eV_per_atom": -0.768, "energy_above_hull_meV_per_atom": 27, "cohesive_energy_eV_per_atom": 5.7, "band_gap_eV": 0.0, "states_at_fermi_level_per_eV_per_atom": 0.88, "unenhanced_sommerfeld_coefficient_mJ_per_K2_per_mol_of_atoms": 2.07, "density_g_per_cm3": 7.2, "volume_Å3_per_atom": 20.76, "magnetic_order": "none", "formation_energy_with_spin_orbit_eV_per_atom": -0.769, "band_gap_with_spin_orbit_eV": 0.0, "states_at_fermi_level_with_spin_orbit_per_eV_per_atom": 0.88, "dimensions_of_bonding": 3, "is_polar": false, "nearest_neighbours_Å": {"Zr–Ge": 2.79, "Zr–Sn": 3.02}, "neighbours": {"Zr1": "4 Ge at 2.80 Å, 2 Sn at 3.19 Å and 8 Zr at 3.29 Å", "Zr2": "3 Ge (1 at 2.79 and 2 at 2.85 Å), 2 Sn at 3.02 Å and 6 Zr at 3.23 to 3.50 Å", "Sn": "10 Zr (8 at 3.02 and 2 at 3.19 Å)", "Ge": "8 Zr (2 at 2.79, 2 at 2.80 and 4 at 2.85 Å) and 1 Ge at 2.81 Å"}, "lowest_mixture_of_other_formulas": [{"formula": "Zr2Ge", "space_group": "I4/mcm", "share_of_atoms": 0.625, "formation_energy_eV_per_atom": -0.806, "structure_is_by_analogy": true}, {"formula": "Zr5Sn3Ge", "space_group": "P6_3/mcm", "share_of_atoms": 0.375, "formation_energy_eV_per_atom": -0.776, "structure_is_by_analogy": true}], "energy_above_that_mixture_meV_per_atom": 27}, "structure": {"cell": {"a": 7.217, "c": 12.753}, "sites": [["Zr", "4c", 0, 0, 0], ["Zr", "16l", 0.1594, 0.6594, 0.1464], ["Sn", "4a", 0, 0, 0.25], ["Ge", "8h", 0.3621, 0.8621, 0]], "relaxed_in": "r²SCAN", "before_relaxation": {"source": "a calculated one from the Alexandria database", "space_group": "I4/mcm", "cell": {"a": 7.246, "c": 12.747}, "sites": [["Zr", "4c", 0, 0, 0], ["Zr", "16l", 0.1588, 0.6588, 0.1472], ["Sn", "4a", 0, 0, 0.25], ["Ge", "8h", 0.3616, 0.8616, 0]]}}, "notes_on_the_results": {"notes": ["The formation energy is relative to ω-Zr (lower in r²SCAN than its usual form), grey Sn and diamond Ge.", "No lower state came from starting with parallel or opposed spins. The first, coarse run had moments, which died in the relaxation."]}, "run_times": {"relaxation_and_ground_state": ["The learned potential PET-MAD, first guess at the structure, which DFT may not use (16 atoms): 16 s on 4 vCPUs (AMD EPYC).", "r²SCAN single point, 8 runs (16 atoms): from 13 s (5×5×5 k-mesh, light settings) to 31 s (32 k-points, spin-polarised) on 4 vCPUs (AMD EPYC), summing to 3.5 min.", "r²SCAN single point, 10 runs (16 atoms, 5×5×5 k-mesh, spin-polarised, light settings): 20 to 40 s each on 16 vCPUs (AMD EPYC), summing to 4.4 min.", "r²SCAN relaxation, 2 runs (16 atoms, 147 k-points, spin-polarised, 6 steps): 35 to 40 s each on 16 vCPUs (AMD EPYC).", "r²SCAN single point with band energies (16 atoms, 147 k-points, bands at 94 k-points): 18 s on 16 vCPUs (AMD EPYC).", "r²SCAN single point with density of states (16 atoms, 75 k-points, 600-point k-mesh for the density of states): 10 s on 16 vCPUs (AMD EPYC).", "r²SCAN+SOC single point with density of states (16 atoms, 75 k-points, 600-point k-mesh for the density of states): 34 s on 16 vCPUs (AMD EPYC).", "Together these used 2.0 vCPU-hours."]}}